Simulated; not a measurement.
{"formula": "CrNiIr6", "space_group": "P4/mmm", "property": "magnetic ordering temperature, exchange couplings and magnons", "method": {"name": "r²SCAN linear response, with a classical Monte Carlo", "program": "The DFT code and UppASD 6.0.2"}, "notes": ["The spins are turned slightly, with all the electrons free to relax, and the energy is mapped on E = −Σ J e·e over pairs of unit vectors, so a positive J favours parallel spins.", "The response is on a k-mesh of 1,053 points, with 92 empty bands and a smearing of 0.1 eV.", "The Curie–Weiss temperature is much rougher than an ordering temperature, and can have the wrong sign where couplings compete.", "A coupling's neighbours are the number of such pairs that an atom of its first site has, on average.", "An element's sites are numbered as they come in the structure.", "The values leave out spin–orbit coupling.", "The remaining notes are on the crystal's structure and ground state.", "r²SCAN puts the magnetic metals Cr, Fe and Co too low in energy beside many of their compounds, so one that has been made can seem unstable, most of all where that element is among its competing phases.", "r²SCAN can give a metal moments that are too large, or that the real one lacks, and can choose the wrong order."], "caution": "Some of these results are doubtful; see the notes after them.", "values": {"curie_temperature_K": 716, "mean_field_temperature_K": 903, "curie_weiss_temperature_K": 903, "model_keeps_the_order": true, "magnon_bandwidth_meV": 372, "mean_spins_within_spheres_μB": {"Cr": 2.27}, "chief_couplings": [{"pair": "Cr–Cr", "distance_Å": 3.79, "neighbours": 2, "J_meV": 25.7}, {"pair": "Cr–Cr", "distance_Å": 5.37, "neighbours": 4, "J_meV": 36.1}, {"pair": "Cr–Cr", "distance_Å": 6.57, "neighbours": 8, "J_meV": -0.7}, {"pair": "Cr–Cr", "distance_Å": 7.57, "neighbours": 2, "J_meV": 5.9}, {"pair": "Cr–Cr", "distance_Å": 7.59, "neighbours": 4, "J_meV": 1.6}, {"pair": "Cr–Cr", "distance_Å": 9.28, "neighbours": 8, "J_meV": 3.2}, {"pair": "Cr–Cr", "distance_Å": 10.73, "neighbours": 4, "J_meV": 2.9}, {"pair": "Cr–Cr", "distance_Å": 10.73, "neighbours": 8, "J_meV": 1.3}]}, "structure": {"cell": {"a": 5.368, "c": 3.787}, "sites": [["Cr", "1a", 0, 0, 0], ["Ni", "1c", 0.5, 0.5, 0], ["Ir", "2f", 0, 0.5, 0], ["Ir", "4k", 0.2506, 0.2506, 0.5]], "relaxed_in": "r²SCAN", "starting_structure": "a calculated one from the Alexandria database"}, "ground_state": {"method": "r²SCAN", "program": "dft", "energy_above_hull_meV_per_atom": 40, "magnetic_order": "ferrimagnetic"}, "notes_on_the_results": {"notes": ["In this calculation it is a metal. The moments on Ni (0.90 μB), Ir1 (0.35 μB) and Ir2 (0.38 μB) count as induced, and not as spins.", "All of one atom's couplings add up to: Cr +233 meV. The model fades them out between 7 and 14 Å, and each sum is of the faded ones, though the chief couplings are given whole.", "In the model this order is stable against every small turn, so no spiral, canting or other order lies lower.", "The magnons are from linear spin-wave theory without anisotropy, and the stiffness D of ħω = Dq² is 3590 meV Å². That is an exchange stiffness A of 10.0 pJ/m. The stiffness is for the crystal's own net moment, which is 0.33 times the sum of the model's spins. With the two so far apart, neither stiffness is given as a value. The higher magnons would be broadened by the electrons' spin flips."]}, "run_times": {"this_property": ["r²SCAN single point (8 atoms, 175 k-points, spin-polarised, light settings): 12 s on 4 vCPUs (Intel Xeon).", "r²SCAN single point with exchange couplings (8 atoms, 1,053 k-points, spin-polarised): 23 min on 16 vCPUs (Intel Xeon).", "UppASD, classical Heisenberg Monte Carlo temperature scan with the model's ground state and spin waves (1 spin and 53 couplings per cell, supercells of some thousands of spins): 24 s on 16 vCPUs (AMD EPYC).", "Together these used 6.2 vCPU-hours."]}}